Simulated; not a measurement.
{"formula": "Rb2TlPuCl6", "space_group": "P2_1/c", "property": "orbital make-up of the electronic states", "method": {"name": "r²SCAN+U (U = 1 eV on Pu), with Löwdin's projections of the states", "program": "dft", "known_error": "We haven't tested it with a U on an f shell, and without a U another choice of orbitals often changes a share by 10 to 60% of itself, and typically moves a centre by 0.1 eV, or by 0.3 for an early metal's d and 0.7 for a metal's p."}, "notes": ["The DFT code projects the states on free atoms' orbitals, made orthogonal by Löwdin's method, and our own script averages over energy, so counts and shares are approximate.", "A shell's centre is the mean energy of the middle 80% of its filled states, over all its element's atoms, and its marks are the means around their 10% and 90% points. Its count includes its share of the bonds, so a formally empty shell has one too.", "Energies are from the valence-band top, and states are counted down to −12 eV, or −17 for Rb 4p, Tl 6s, Tl 6p, Pu 6d and Cl 3p. A shell may have gaps between its marks, so its centre is a mean and needn't be a level. Weight in a distant band can pull a mark far out, and the centre too.", "The U lowers the filled states of the shell that it acts on and raises the empty ones, so these figures depend on its size.", "In reality the 5f states of Pu are much changed by spin–orbit coupling and by correlation, which are left out, so their figures are only a rough guide.", "The shares of the highest filled and the lowest empty state are means over any states that are degenerate with them. Those within 0.3 eV can differ, since a flatter band nearby can outweigh that state.", "The rest of the states lies in shells that aren't named, such as most elements' outer s, or in no orbital, as between the atoms. Most metals' empty p shells aren't projected on, so their neighbours' counts and shares take in part of that weight.", "The d shell of Pu is wide enough to take in part of the neighbours' states, so its weight in the filled states can be too high.", "These states are calculated without spin–orbit coupling, which would split Rb 4p and Tl 6p.", "The remaining notes are on the crystal's structure and ground state.", "With spin–orbit coupling a gap in r²SCAN+U is usually too narrow, so it needn't be nearer the real one than the gap without.", "r²SCAN+U can choose the wrong magnetic order, or give one to a crystal that really has none."], "caution": "The crystal's structure or ground state is in some doubt; see the notes after the results.", "values": {"filled_shells": {"Rb 4p": {"electrons_per_atom": 6.0, "centre_eV": -10.17, "lower_mark_eV": -10.2, "upper_mark_eV": -10.1}, "Tl 6s": {"electrons_per_atom": 1.9, "centre_eV": -3.91, "lower_mark_eV": -5.1, "upper_mark_eV": -1.3}, "Tl 6p": {"electrons_per_atom": 0.7, "centre_eV": null, "lower_mark_eV": null, "upper_mark_eV": -2.4}, "Pu 6d": {"electrons_per_atom": 1.8, "centre_eV": null, "lower_mark_eV": null, "upper_mark_eV": -2.7}, "Pu 5f": {"electrons_per_atom": 5.2, "centre_eV": -0.54, "lower_mark_eV": -2.3, "upper_mark_eV": 0.0}, "Cl 3p": {"electrons_per_atom": 5.5, "centre_eV": -2.65, "lower_mark_eV": -3.5, "upper_mark_eV": -2.0}}, "shares_within_0.3_eV_of_the_valence_band_top_percent": {"Pu 5f": 92, "Cl 3p": 7, "the rest": 1}, "shares_within_0.3_eV_of_the_conduction_band_bottom_percent": {"Pu 5f": 92, "Cl 3p": 5, "Tl 6p": 1, "the rest": 2}, "shares_of_the_highest_filled_state_percent": {"Pu 5f": 99}, "shares_of_the_lowest_empty_state_percent": {"Pu 5f": 92, "Cl 3p": 4, "Tl 6p": 2, "the rest": 2}, "other_spins_edge_below_the_valence_band_top_eV": 1.16, "other_spins_edge_above_the_conduction_band_bottom_eV": 1.61, "top_and_bottom_have_opposite_spins": false}, "structure": {"cell": {"a": 7.667, "b": 8.243, "c": 13.08, "beta": 123.18}, "sites": [["Rb", "4e", 0.213, 0.0764, 0.7441], ["Tl", "2a", 0, 0, 0], ["Pu", "2d", 0.5, 0, 0.5], ["Cl", "4e", 0.1568, 0.1775, 0.4473], ["Cl", "4e", 0.2617, 0.7247, 0.4299], ["Cl", "4e", 0.3924, 0.0527, 0.2671]], "relaxed_in": "r²SCAN+U (U = 1 eV on Pu)", "starting_structure": "a calculated one from the Alexandria database"}, "ground_state": {"method": "r²SCAN+U", "program": "dft", "energy_above_hull_meV_per_atom": 24, "magnetic_order": "ferromagnetic", "kind_of_order_is_decided_in_this_method": false}, "notes_on_the_results": {"notes": ["Part of Tl 6p lies far down, among the s bands, which pull its lower mark down to −14.8 eV, and can pull its centre too, which comes out at −5.20 eV, so neither is given as a value.", "Part of Pu 6d lies far down, among the s bands, which pull its lower mark down to −14.9 eV, and can pull its centre too, which comes out at −5.73 eV, so neither is given as a value.", "The highest energy at which Rb 4p holds most of the states is −10.11 eV, and the next band begins 4.85 eV above that.", "The remaining notes are on the crystal's structure and ground state.", "The ground state's moments on plutonium are the spins alone, without the orbital moments that spin–orbit coupling brings. The real moments on plutonium, and their order, may be quite different, or they may vanish.", "The magnetic order is undecided, since the lowest states are too close to rank with confidence. The spins lie 7.7 Å or more apart and hardly couple, so they would be paramagnetic at all but the lowest temperatures.", "The electrons with a U may settle in several states, and this is the lowest that a search found in this cell."]}, "run_times": {"this_property": ["r²SCAN+U single point with density of states (20 atoms, 36 k-points, 280-point k-mesh for the density of states, spin-polarised): 3.1 min on 16 vCPUs (Intel Xeon)."]}}